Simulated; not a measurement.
{"property": "capture of carriers at a defect's level", "host": "Hf₀.₅Zr₀.₅O₂ in hafnia's polar orthorhombic form, with Hf and Zr in alternate (001) planes", "formula": "HfZrO4", "space_group": "Pc", "defect": "Fe on a site of Hf", "symbol": "Fe_Hf", "level": "(+2/+1)", "method": "Every value is calculated by DFT, and not measured, in our plane-wave PAW DFT code. Each is under its method's name: the screened hybrid HSE06; DD-r²SCAN, which is r²SCAN with a share of 1/ε∞ = 0.205 of unscreened exact exchange; the middle-range hybrid HISS; or plain r²SCAN, whose gap is too narrow. The cell has 144 sites, on r²SCAN's lattice, with one mean-value k-point and smooth cutoffs centred on 510 eV (HSE06 and HISS) and 540 eV (DD-r²SCAN and r²SCAN). Each charge's start came from a search of many sites, shapes and spins in r²SCAN and HSE06. HSE06 relaxed those starts. To find two states that a downhill path joins, one charge's structure is then given the other charge and relaxed. Each method relaxed both states at those spins, and followed each along the line through the minima, with closed shells kept unpolarised. Lower electronic states were searched for at both minima's structures, and not at the other points. The points take a looser SCF tolerance than the default, which moved a test's energy by under 0.2 meV. Where the carrier leaves its orbital on the defect, the difference of the two curves is extended as a straight line. Levels have Kumagai and Oba's correction (Phys. Rev. B 89, 195205), and count from that method's own band edges. The ions beyond the cell are added, as a second vibration that a point charge displaces, to the relaxation energies, Huang–Rhys factors, light, barriers and cross-sections. Cross-sections follow Alkauskas, Yan and Van de Walle (Phys. Rev. B 90, 075202), on each method's anharmonic curves. All take HSE06's electron–phonon coupling with the bands within 26 meV of the edge, uncorrected for the cell's charge, and a point charge's Sommerfeld factor at HSE06's harmonic mean mass. That analysis is by our own code. There is no spin–orbit coupling, dispersion term, vibrational entropy or narrowing of the gap by vibrations.", "lab_check": {"result": "This kind missed most of the marks that were set before it was compared with measurements. Only its levels passed. The figures are HSE06's, mostly for Si, Ge and GaN, and no gate oxide or silicon nitride was checked.", "levels": "Passed in HSE06 and DD-r²SCAN, and missed in the other two. 55 of 57 were found, and missed by 0.13 eV on average (10% of the gap), and by up to 0.67. DD-r²SCAN's missed by 0.13, HISS's by 0.18 and r²SCAN's by 0.28. Differences within a host missed by 0.14 eV, which is 90% of their mean size, though those over 0.2 eV had the right sign in 93% of pairs. The only three in oxides (Ga₂O₃ and ZnO) were all about 0.4 eV too shallow (34 to 71% of their depth). HSE06's gaps of GaN and AlN are 8% too narrow, and the other hybrids' 5 to 16% too wide. Oxides' gaps may be further off.", "relaxation_energies": "Missed. 20 were too large by 0.17 eV on average (53% of the measured mean), as an offset and not a factor, and the other hybrids' were larger still. In GaN about 0.07 eV of that comes from how the measured ones are defined. Changes within a host were good to 28%, and those over 0.1 eV had the right sign in 96% of pairs. Ten phonon energies were 37% too low, largely as they leave out the ions beyond the cell.", "light": "Missed. All 16 energies were too low, by 0.45 eV on average (17%; DD-r²SCAN's missed by 12% and HISS's by 11%) and by up to 1.3 in ZnO, though changes over 0.2 eV within a host all had the right sign. Ten widths in GaN were within 11% on average, but their order was unreliable.", "cross_sections": "Missed badly. 30 of 44 got a value. The 16 that release under three times their relaxation energy were off by a median factor of 10, and by up to 10⁵. The other 14 were off by a median factor of about 6,000, and by up to 10¹⁰ or more, nearly all too low, as were all 7 at attractive centres.", "barriers": "Missed. The cross-sections' own had a value for only 11, which missed by 0.02 eV on average, or as much as their size. Of the 16 classical barriers on the curves, 8 were under 0.1 eV, and the rest were 0.12 to 2.3 eV. So a high barrier or a small cross-section here doesn't show that the real capture is slow."}, "known_error": "A random sample, of 69 levels of 25 defects, was repeated in HSE06 in a cell about twice as large, at one k-point. In gaps over 2 eV the levels moved by 0.3% of the gap on average, the relaxation energies by 1.5% of their mean and the barriers by 5% of theirs. In narrower gaps those were 1.3%, 7% and 27%, the last mostly in a few cases. Cross-sections typically moved under twofold, but at worst by over 10⁵ (in Ge). By the later, fuller set of those repeats, about one in nine distances between the minima, and one in seven Huang–Rhys factors, moved by 10% or more. Searching 26 crossings in all coordinates changed their barriers by about 20% of their mean, and lowered 5 by over 0.1 eV. In a small cell, VASP's HSE06 repeated 172 sums of the two relaxation energies to 0.3% of their mean in the wider gaps, and to 0.5% in the narrower. In one more it ended in another electronic state, and was 55% higher. A barrier that rests on an extended curve is rough. Searching 47 defects again, with three times the random moves, found a state that was over 0.1 eV lower at 5 of their 154 stable charges (3%), all in oxides.", "definitions": "Q is the mass-weighted distance along the straight line from the higher charge's minimum (x = 0) to the lower's (x = 1). A charge's relaxation energy is its energy at the other's structure above its own minimum. Its phonon energy is from the cell's curvature along Q about that minimum, and its Huang–Rhys factor counts the phonons in its relaxation. A barrier on the curves is the least classical energy at which the two states meet, with the carrier at its band's edge. Tunnelling or a crossing off the line can make a real activation energy far lower, and a repulsive centre's field adds to it. Marcus's is (released − λ)²/4λ, for the mean relaxation energy λ, where the two are within twofold. A capture is inverted if it releases more than the final charge's relaxation energy. Light's energies are vertical ones, between the level and that band's edge. They're given where they lie in the gap and both charges keep the carrier on the defect, and don't show that it glows. A width is at half height, for a Gaussian. It takes one vibration along the line for all those in the cell, and so is narrower than they would give wherever soft and stiff ones both take part. A cross-section is for direct capture by many phonons alone, into one final structure, and is the coefficient over √(3kT/m), with the density-of-states mass. It leaves out capture through excited or hydrogen-like states, other vibrations, Auger capture and light, so a real one can be far larger. The carrier is taken to be in its band, though many oxides trap holes by themselves. A host's atom between the sites, with an empty site beside it, has sometimes just swung aside by about 1 Å, with its bonds whole. A small v is a vacancy.", "notes_with_values_in_HSE06_unless_they_name_another_method": ["In this host HSE06 traps a hole with no defect, about 0.35 eV from its band's edge. So a defect binds one only by as much as its level is deeper than that.", "Some of these results are doubtful; see the notes after them."], "band_gap_eV": {"HSE06": 5.62, "DD-r²SCAN": 6.33, "HISS": 6.49, "r²SCAN": 4.47}, "level_above_valence_band_eV": {"HSE06": 0.37, "DD-r²SCAN": 0.77, "HISS": 0.87, "r²SCAN": 0.49}, "distance_between_the_minima_u½Å": {"HSE06": 3.15, "DD-r²SCAN": 3.28, "HISS": 3.41, "r²SCAN": 2.9}, "longest_move_of_an_atom_Å": {"HSE06": 0.16, "DD-r²SCAN": 0.16, "HISS": 0.17, "r²SCAN": 0.42}, "part_of_each_relaxation_energy_from_ions_beyond_the_cell_eV": 0.29, "states": [{"charge": 2, "net_spin_μB": 4, "structure_in_HSE06": "One Fe lies 0.36 Å from a 7-fold site of Hf, with 6 O at 1.85 to 2.16 Å.", "relaxation_is_a_rough_one_from_an_extended_curve_in": "HSE06, DD-r²SCAN and r²SCAN", "relaxation_energy_eV": {"HSE06": 0.97, "DD-r²SCAN": 1.12, "HISS": 1.29, "r²SCAN": 1.04}, "phonon_energy_meV": {"HSE06": 26, "DD-r²SCAN": 27, "HISS": 28, "r²SCAN": 36}, "Huang_Rhys_factor": {"HSE06": 30.0, "DD-r²SCAN": 35.0, "HISS": 40.0, "r²SCAN": 24.0}}, {"charge": 1, "net_spin_μB": 5, "structure_in_HSE06": "One Fe lies 0.37 Å from a 7-fold site of Hf, with 6 O at 1.85 to 2.16 Å.", "relaxation_is_a_rough_one_from_an_extended_curve_in": "r²SCAN", "relaxation_energy_eV": {"HSE06": 1.24, "DD-r²SCAN": 1.31, "HISS": 1.42, "r²SCAN": 1.32}, "phonon_energy_meV": {"HSE06": 29, "DD-r²SCAN": 29, "HISS": 30, "r²SCAN": 32}, "Huang_Rhys_factor": {"HSE06": 36.0, "DD-r²SCAN": 38.0, "HISS": 42.0, "r²SCAN": 35.0}}], "electron_capture": {"reaction": "Fe_Hf(+2) + e⁻ → Fe_Hf(+1)", "centre": "attractive", "energy_released_eV": {"HSE06": 5.25, "DD-r²SCAN": 5.56, "HISS": 5.62, "r²SCAN": 3.98}, "barrier_rests_on_an_extended_curve_in": "HSE06, DD-r²SCAN, HISS and r²SCAN", "barrier_on_the_curves_eV": {"HSE06": "over 2.5", "DD-r²SCAN": "over 2.5", "HISS": "over 2.5"}, "Marcus's_barrier_eV": {"HSE06": "over 2.5", "DD-r²SCAN": "over 2.5", "HISS": "over 2.5", "r²SCAN": 1.66}, "emitted_light_eV": {"HSE06": 4.01, "DD-r²SCAN": 4.25, "HISS": 4.21}, "its_width_at_0_K_eV": {"HSE06": 0.53, "DD-r²SCAN": 0.54, "HISS": 0.55}, "doubts_on_the_cross_section": "In HSE06 the capture releases over three times its relaxation energy, where one vibration gives far too little, and other routes usually take over. An attractive centre often captures much faster through its hydrogen-like states.", "direct_multiphonon_cross_section_at_300_K_cm²": {"HSE06": "under 1e-24", "DD-r²SCAN": "under 1e-24", "HISS": "under 1e-24"}, "in_HSE06": {"coupling_eV_per_u½Å": 0.0072, "coupling_taken_at": "Fe_Hf(+2)", "Sommerfeld_factor_at_300_K": 18.0}}, "hole_capture": {"reaction": "Fe_Hf(+1) + h⁺ → Fe_Hf(+2)", "centre": "repulsive", "energy_released_eV": {"HSE06": 0.37, "DD-r²SCAN": 0.77, "HISS": 0.87, "r²SCAN": 0.49}, "barrier_rests_on_an_extended_curve_in": "DD-r²SCAN", "barrier_on_the_curves_eV": {"DD-r²SCAN": 0.03, "HISS": 0.04}, "Marcus's_barrier_eV": {"HSE06": 0.12, "DD-r²SCAN": 0.04, "HISS": 0.04, "r²SCAN": 0.1}, "absorbed_light_that_frees_the_carrier_eV": {"HSE06": 1.61, "DD-r²SCAN": 2.08, "HISS": 2.29}, "direct_multiphonon_cross_section_at_300_K_cm²": {"HSE06": 1.2e-17, "DD-r²SCAN": 2.7e-16, "HISS": 1.9e-16}, "its_range_among_the_hybrids_in_decades": 1.4, "in_HSE06": {"coupling_eV_per_u½Å": 0.039, "coupling_taken_at": "Fe_Hf(+2)", "Sommerfeld_factor_at_300_K": 0.016, "coefficient_at_300_K_cm³_per_s": 8.7e-11, "cross_section_cm²": {"150 K": 6.3e-19, "450 K": 4.8e-17}, "its_activation_energy_near_300_K_eV": 0.1}}, "agreement_between_methods": {"the_level_lies": {"in the gap's lower half": "HSE06, DD-r²SCAN, HISS and r²SCAN"}, "the_lower_barrier_on_the_curves_is": {"the hole's": "HSE06, DD-r²SCAN, HISS and r²SCAN"}, "the_electron's_capture_is": {"inverted": "HSE06, DD-r²SCAN, HISS and r²SCAN"}, "the_hole's_capture_is": {"not inverted": "HSE06, DD-r²SCAN, HISS and r²SCAN"}, "range_of_λ_among_the_hybrids_as_percent_of_its_mean": 20}, "atoms_in_HSE06": {"orbital_that_takes_the_carrier": "By Löwdin's projections at x = 0.5 and one k-point, which can make like atoms differ, it has 60% on O7 (mostly p), 10% on O10 (mostly p) and 6% on O9 (mostly p), and 9% on the half of the atoms that is furthest from the defect.", "bonds_and_near_distances_that_change_most_Å_from_+2_to_+1": ["Zr1–O7 2.275 → 2.121", "Hf2–O11 2.124 → 2.240", "Hf2–O7 2.136 → 2.021", "Hf1–O7 2.258 → 2.147", "Zr1–O8 2.195 → 2.280", "Hf3–O10 2.210 → 2.128"], "columns": "atom | place at x = 0, in Å from the defect's middle | move to x = 1, in Å | moments at x = 0 and 1, in μB | Bader charges likewise", "nearest_atoms": ["Fe1 | 0.00 0.00 0.00 | 0.01 0.01 0.01 | 3.59 3.60 | 2.02 2.02", "O1 | 0.23 1.01 1.53 | 0.00 0.01 0.01 | 0.06 0.05 | -1.20 -1.21", "O2 | 1.34 1.02 -0.82 | 0.00 0.02 0.01 | 0.07 0.07 | -1.20 -1.20", "O3 | -1.43 -0.96 0.84 | -0.01 0.03 0.03 | 0.01 0.02 | -1.24 -1.25", "O4 | 0.59 -1.26 -1.34 | 0.04 0.04 0.00 | 0.00 0.02 | -1.26 -1.27", "O5 | 1.09 -1.33 1.14 | 0.00 0.01 0.00 | 0.13 0.13 | -1.32 -1.32", "O6 | -1.18 1.56 -0.93 | 0.00 0.01 0.01 | 0.88 0.88 | -0.81 -0.81", "Zr1 | -0.65 -2.23 -2.82 | -0.01 -0.06 0.10 | 0.00 0.01 | 2.75 2.76", "Hf1 | -2.97 -2.21 -0.20 | 0.06 -0.07 -0.04 | 0.00 0.01 | 2.78 2.78", "O7 | -1.21 -3.41 -0.95 | 0.00 0.04 -0.02 | -0.74 0.00 | -0.87 -1.37", "O8 | 0.97 -1.30 -3.97 | 0.01 -0.01 0.01 | 0.00 0.00 | -1.38 -1.38", "O9 | 1.38 -3.96 -0.97 | 0.06 0.01 -0.01 | -0.05 0.00 | -1.36 -1.38", "Hf2 | -0.22 -5.14 -0.18 | -0.06 0.14 -0.04 | 0.00 0.00 | 2.78 2.78", "O10 | -3.73 -3.93 -0.97 | -0.10 -0.02 0.00 | -0.08 0.00 | -1.33 -1.38", "O11 | 0.98 -6.38 1.05 | -0.01 0.02 -0.01 | 0.00 0.00 | -1.38 -1.38", "Hf3 | -5.53 -4.98 -0.21 | -0.01 0.00 -0.01 | 0.00 0.00 | 2.79 2.78"]}, "curves_in_HSE06": {"columns": "x | Q in u½Å | the cell's energy in eV above its own minimum, of Fe_Hf(+2) | of Fe_Hf(+1). Brackets mark a point that the curve leaves out, as one charge's electrons are changing their state there or before it, and a dash one that wasn't obtained.", "points": ["-1.76 | -5.56 | 2.601 | (4.005)", "-1.30 | -4.09 | 1.402 | (2.801)", "-0.85 | -2.69 | 0.603 | (2.002)", "-0.42 | -1.34 | 0.147 | (1.546)", "0.00 | 0.00 | 0.000 | 0.951", "0.25 | 0.79 | 0.049 | 0.544", "0.50 | 1.58 | 0.190 | 0.246", "0.75 | 2.36 | 0.400 | 0.063", "1.00 | 3.15 | (0.575) | 0.000", "1.38 | 4.33 | (0.717) | 0.149", "1.75 | 5.51 | – | 0.613", "2.12 | 6.68 | – | 1.415", "2.50 | 7.86 | – | 2.618"]}, "host_crystal": {"primitive_cell_Å": ["0.0000 5.0511 0.0000", "-0.0077 0.0000 5.0781", "5.2654 0.0000 -0.0080"], "supercell_matrix": [[-2, 1, -1], [1, -2, -1], [-1, -2, 1]], "nearest_image_Å": 12.5, "means_over_directions_in_r²SCAN": {"optical_permittivity": 4.88, "static_permittivity": 23.6, "mean_longitudinal_optical_phonon_meV": 83}, "masses_of_one_band_and_valley_in_HSE06": {"electron": {"density_of_states": 1.8, "harmonic_mean": 1.8}, "hole": {"density_of_states": 2.5, "harmonic_mean": 1.7}}}, "notes_on_the_results": {"notes_with_values_in_HSE06_unless_they_name_another_method": ["This Fe_Hf(+2) lies 0.16 eV above the lowest that was found at that charge, and so is metastable. The level between the two charges' lowest states is at 0.54 eV from the valence band's edge.", "The search for starts, in HSE06 or r²SCAN, met a state well under its own lowest Fe_Hf(+2), at this charge or another, in which the host had rearranged further or another defect had formed. That state wasn't taken as a start.", "Fe_Hf(+2) has opposed moments, and may be a broken-symmetry stand-in for its true spin state.", "The search for starts, in HSE06 or r²SCAN, met a state well under its own lowest Fe_Hf(+1), at this charge or another, in which the host had rearranged further or another defect had formed. That state wasn't taken as a start.", "In the search for starts Fe_Hf(+1) had another spin within 0.1 eV, so its spin is undecided.", "In r²SCAN the search's lowest Fe_Hf(+1) had a net spin of 3 μB, but that method's values here are at HSE06's spin.", "At the other charge's structure Fe_Hf(+1) has a lower electronic state than the one whose values are given: by 0.68 eV in r²SCAN (net spin 3 μB).", "In HSE06 Fe_Hf(+1) changes its electronic state on the way to the conduction band, probably as its remaining hole hops to the carrier's atom. Its curve is extended from before that change.", "In r²SCAN an atom ended over 0.25 Å from its start, so the values are for another structure than HSE06's.", "In r²SCAN the carrier changes its orbital on the defect between the minima. The curves keep to one orbital, so barriers beyond that change are less sure.", "With no defect, this host traps two holes in HSE06 as an O–O bond, and this level is little deeper than that, if at all. "]}, "run_times": ["HSE06 relaxation and search for lower electronic states in our DFT code, 4 runs (144 atoms): 36 to 63 s each on one H100.", "HSE06 in our DFT code: both charges' relaxations, the points of both curves, and the searches for lower electronic states (144 atoms): 377 s on one H100.", "HSE06 relaxation of the perfect supercell, and band edges in the primitive cell, in our DFT code (144 atoms): 24 s on one H200.", "HSE06 electron–phonon couplings with the band edges in our DFT code (144 atoms): 108 s on one H100.", "DD-r²SCAN in our DFT code: both charges' relaxations, the points of both curves, and the searches for lower electronic states (144 atoms): 469 s on one H100.", "DD-r²SCAN relaxation of the perfect supercell, and band edges in the primitive cell, in our DFT code (144 atoms): 24 s on one H200.", "HISS in our DFT code: both charges' relaxations, the points of both curves, and the searches for lower electronic states (144 atoms): 481 s on one H100.", "HISS relaxation of the perfect supercell, and band edges in the primitive cell, in our DFT code (144 atoms): 34 s on one H200.", "r²SCAN in our DFT code: both charges' relaxations, the points of both curves, and the searches for lower electronic states (144 atoms): 1,559 s on 32 vCPUs (AMD EPYC 9755).", "r²SCAN relaxation of the perfect supercell, and band edges in the primitive cell, in our DFT code (144 atoms): 17 s on 32 vCPUs (AMD EPYC)."]}